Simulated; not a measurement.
{"formula": "Li4Ca(BO3)2", "space_group": "Pnnm", "property": "point defect", "of": {"defect": "O vacancy", "site": ["O", "4g", 0.0711, 0.6499, 0]}, "method": {"name": "DD-RSH-CAM supercell at one k-point, with the atoms held where r²SCAN left them after a search in PBEsol, and corrected for its size", "program": "VASP 6.6.1, with our DFT code for the band gap and the permittivities, and pydefect 0.10.1 for the correction", "known_error": "Seven anion vacancies' levels were 0.2 eV from measured ones on average."}, "notes": ["Only the nearest neighbours are listed, so longer bonds may be left out.", "In our tests on nine oxides of Zn, Cd or main-group metals, DD-RSH-CAM's gap was always wider than the measured one, by 0.7 eV on average. So this gap may be too wide, and levels may lie nearer one edge or both than is given.", "The remaining notes are on the crystal's structure and ground state.", "The gap in r²SCAN is typically 20 to 30% too narrow, by our tests."], "caution": "Some of these results are doubtful; see the notes after them.", "values": {"host_band_gap_eV": 9.27, "stable_charges": [2, 1, 0], "further_charges_may_be_stable": true, "transition_levels": [{"charges": "+2/+1", "above_valence_band_eV": 5.0, "below_conduction_band_eV": 4.27}, {"charges": "+1/0", "above_valence_band_eV": 5.27, "below_conduction_band_eV": 4.01}]}, "structure": {"cell": {"a": 8.055, "b": 9.211, "c": 3.464}, "sites": [["Li", "4g", 0.169, 0.4523, 0], ["Li", "4g", 0.4854, 0.8019, 0], ["Ca", "2a", 0, 0, 0], ["B", "4g", 0.2274, 0.7098, 0], ["O", "4g", 0.0711, 0.6499, 0], ["O", "4g", 0.2526, 0.8584, 0], ["O", "4g", 0.3647, 0.6188, 0]], "relaxed_in": "r²SCAN", "starting_structure": "a calculated one from the Materials Project"}, "ground_state": {"method": "r²SCAN", "program": "our DFT code", "energy_above_hull_meV_per_atom": 0, "magnetic_order": "none"}, "notes_on_the_results": {"notes": ["Charges from +2 to 0 were calculated, in a supercell of 104 atoms whose images lie 10.6 Å apart. There, at one mean-value k-point, away from Γ, VASP relaxed eight defect structures with PBEsol, and then, with r²SCAN, the best at each charge that the defect held. A relaxation stops, often at its first step in the second functional, once it is predicted to gain under 4 meV more in the first or 8 meV in the second, and that gain is counted. One that runs out of steps may have up to 50 meV left. The size correction (after Kumagai and Oba) uses a static permittivity of 5.6 to 11.6 by axis. Of three sites it is on the one that is lowest at a charge of +2, by 0.06 and 0.11 eV in PBEsol. Its other charges were started only there, and on another site its levels may differ.", "VASP then ran DD-RSH-CAM on three of the defect's structures and on the perfect cell, with the atoms held. Those are the states that were stable in r²SCAN or might become so, and the hybrid hasn't tested any other charge. The valence-band top is the perfect cell's highest level, moved by r²SCAN's step from its k-point to the true top, and the gap of 9.3 eV is DD-RSH-CAM's by our DFT code. DD-RSH-CAM's share of exact exchange falls from 100% at short range to 38% at long range, which is the inverse of the crystal's electronic permittivity, and is half way between at 0.3 Å.", "As the Fermi level rises through the gap, the defect's charge goes from +2 to +1, then 0. (+2/+1) lies 5.00 eV above the valence-band top and 4.27 eV below the conduction-band bottom. (+1/0) lies 5.27 eV above the valence-band top and 4.01 eV below the conduction-band bottom. No negative state was found to be stable in the gap.", "Counting from the valence-band top, the study from r²SCAN's energies, in HSE06's gap of 6.7 eV, has (+2/+1) at 3.02 eV; (+1/0) at 3.37 eV. That puts (+2/+1) 3.66 eV and (+1/0) 3.31 eV below HSE06's conduction-band bottom.", "At a charge of +2, one Li atom nearby moves 1.3 Å away from the site, and then has 3 O at 1.91 to 2.10 Å. At a charge of +1, with one unpaired electron and 83% of the atoms' spin on one B and two O, its nearest B (at first 1.37 Å away) moves about 0.05 Å outwards. At a charge of 0, its nearest B (at first 1.37 Å away) moves about 0.1 Å inwards.", "At a charge of 0, DD-RSH-CAM leaves a force of 0.9 eV/Å, net of any in the perfect cell, on an atom, so that state might gain up to some tenths of an eV by relaxing.", "No run was made at a negative charge, since the search stops where PBEsol shows no level of the defect's own for more electrons, so such a state isn't ruled out."]}, "run_times": {"this_property": ["Our DFT code, r²SCAN DFPT permittivity and Born charges with their ground state (26 atoms, 40 k-points, further k-points of its own for the field's response): 11 s on 16 vCPUs (AMD EPYC).", "Our DFT code, RPA@r²SCAN dielectric matrix at one q-point with its ground state (26 atoms, 3 k-points, 1,072 empty bands, 150 eV screening cutoff): 28 s on 16 vCPUs (Intel Xeon).", "Our DFT code, DD-RSH-CAM single point (26 atoms, 24 k-points): 47 s on 16 vCPUs (Intel Xeon).", "Our DFT code, DD-RSH-CAM's screened stand-in single point with band energies (26 atoms, 24 k-points, bands at 1 k-point): 57 s on 16 vCPUs (Intel Xeon).", "Our DFT code, r²SCAN single point (26 atoms, 40 k-points): 9 s on 4 vCPUs (Intel Xeon).", "Our DFT code, HSE06 single point with band energies (26 atoms, 24 k-points, bands at 1 k-point): 60 s on 16 vCPUs (Intel Xeon).", "Our DFT code, r²SCAN single point with band energies (26 atoms, 108 k-points, bands at 4 k-points): 11 s on 4 vCPUs (Intel Xeon).", "Our DFT code, r²SCAN DFPT Γ-point phonons, permittivity and Born charges with their ground state (26 atoms, 40 k-points, further k-points of its own for the field's response): 39 s on 16 vCPUs (AMD EPYC).", "pydefect, finite-size charge corrections, 10 runs: 2 to 3 s each on 4 vCPUs (AMD EPYC), summing to 21 s.", "Its runs, timed or not, include those on the perfect crystal, and the semilocal search for the defect's structures."]}}